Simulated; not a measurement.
{"formula": "CaNiAl2", "space_group": "Cmcm", "property": "electric field gradients and quadrupole couplings", "method": {"name": "r²SCAN", "program": "our DFT code", "known_error": "In our tests on 74 crystals, 83 quadrupole couplings of various elements lay typically 10% from the measured ones, and within 25% four times in five, though small ones can be far off."}, "notes": ["The gradients are for atoms at rest. Vzz is the tensor's principal value of largest size. A coupling is the size of eQVzz/h, for the isotope's tabulated quadrupole moment Q (Stone, IAEA, INDC(NDS)-0833, 2021).", "The gradient at Ni is less sure than the known error says. In our repeats of gradients over 0.3 × 10²¹ V/m² that passed our other checks, our DFT code's and VASP's sizes differed by over a quarter at 17 of 48 sites of Ni and 12 of 44 of Ir, against 4% of all others."], "caution": "Some of these results are doubtful; see the notes after them.", "values": {"sites": {"Ca": {"Vzz_1e21_V_per_m2": -2.84, "asymmetry": 0.86, "isotope": "43Ca", "quadrupole_coupling_size_MHz": 2.8, "highest_NQR_line_MHz": 0.552}, "Ni": {"Vzz_1e21_V_per_m2": 2.2, "asymmetry": 0.76, "isotope": "61Ni", "quadrupole_coupling_size_MHz": 8.63, "highest_NQR_line_MHz": 4.71}, "Al": {"Vzz_1e21_V_per_m2": 2.73, "asymmetry": 0.07, "Vzz_axis": "at 70° to its shortest bond (to Ni)", "isotope": "27Al", "quadrupole_coupling_size_MHz": 9.69, "highest_NQR_line_MHz": 2.9}}}, "structure": {"cell": {"a": 4.048, "b": 10.452, "c": 7.042}, "sites": [["Ca", "4c", 0, 0.0503, 0.25], ["Ni", "4c", 0, 0.7799, 0.25], ["Al", "8f", 0, 0.3269, 0.0593]], "relaxed_in": "r²SCAN", "starting_structure": "a calculated one from the Alexandria database"}, "ground_state": {"method": "r²SCAN", "program": "our DFT code", "energy_above_hull_meV_per_atom": 0, "magnetic_order": "none"}, "notes_on_the_results": {"notes": ["Among the atoms of Al, Vzz lies along 2 different directions.", "By Löwdin's projections, Al's p orbital along the axis of Vzz holds 0.78 electrons, and the two across it 0.83 each on average. These counts move charge from anions to cations, so they compare only between sites with like neighbours, and to about 0.03 electron. In our tests an imbalance of under 0.2 electron followed the gradient poorly.", "At Ca and Ni, a coarser mesh of k-points may change the gradient by up to a quarter, or by 0.04 × 10²¹ V/m² where it is small.", "Where the asymmetry is near 1, Vzz's sign and axis say little."]}, "run_times": {"this_property": ["Our DFT code, r²SCAN single point with electric field gradients, 2 runs (8 atoms): 12 s (1,344 k-points) and 20 s (2,700 k-points) on 16 vCPUs (AMD EPYC).", "Our DFT code, r²SCAN single point (8 atoms, 576 k-points): 20 s on 4 vCPUs (AMD EPYC).", "Together these used 9.9 vCPU-minutes."]}}